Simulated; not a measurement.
{"material": "amorphous SiO₂/largely crystalline HfO₂ with an oxide layer of 50% Be and 50% Mg, at 10.9×10¹⁴ cations/cm²", "family": "thinner and thicker dipole layers between amorphous silica and largely crystalline hafnia", "design": {"dopant": "Be", "codopant": "Mg", "share": 50, "cations": 12}, "added_cations_1e14_per_cm2": {"Be": 5.44, "Mg": 5.44}, "method": "Learned potentials made this structure. NEP89 quenched the two films, and PET-MAD relaxed them, and then, with every mass set to 25 u, melted the middle of the stack at 5000 K, held it at 3200 K for 4.5 ps, cooled it to 1400 K in 9 ps and then to 100 K, and relaxed it. r²SCAN at 500 eV (PAW, Γ point, dipole correction) then relaxed it for up to 12 steps, towards 0.12 eV/Å. Atoms tagged 0 stayed where the potentials put them, and those tagged 2 moved as one body. The undoped stacks' and crystalline oxides' values were calculated beforehand in the DFT code, with the same PAW files. A threshold shift is the vacuum step of a blank, which is the same stack with a layer of HfO₂, less this stack's. The blank's layer has as many cations as this one. What HSE06 adds to the blank is taken from a blank with eight. No cell was tested for whether bonds still join the silica to the hafnia.", "check_against_measurements": "At this dose the method failed its check. With La, Al and Y, mean shifts from the blank were 0.37 V off, where predicting no shift gives 0.29, though the three came out in the measured order. From the stack with no layer, which wasn't the check's zero, they were 0.20 V off. The measured values were interpolated or scaled from other doses, and the other elements and quantities are unchecked at this one. No measured shift was compared for Be. Measured with Mg alone, in other stacks: −0.2 V (Ritzenthaler et al., ICICDT 2015) and −0.5 V (Sato et al., VLSI Symposium 2008), both at unknown doses.", "limits": "There is no silicon channel, gate metal or fixed charge, and the layer was put at the interface by hand. The potentials have no explicit long-range electrostatics. PET-MAD's energies favour large dipoles more than r²SCAN's do, so it probably exaggerates differences between layers. The slab's free faces can set its gap. The melt's height is fixed by an assumed volume for each oxide, which the added thickness mostly repeats.", "note": "This is one small glass. Its step scatters from glass to glass by 0.6 to 1.2 V, depending on the layer, so only the mean of many is a prediction. A state's shares are as the DFT code divides it among the atoms, and another division would give other shares.", "zero_of_the_shifts": "The blank only adds HfO₂ to HfO₂, which should shift nothing, yet its vacuum step lies 0.41 ± 0.05 V from that of the stack with no layer, for an unknown cause. So the zero of these shifts is unsure by about that much, and those from the blank were mostly more negative than the measured ones. This layer's mean shift is negative from the blank and positive from the stack with no layer, so the calculation doesn't show which way it moves a threshold.", "threshold_shift_of_all_cells_V": {"mean": -0.399, "standard_error": 0.084, "cells": 128, "mean_from_the_stack_with_no_layer": 0.011}, "r2SCAN": {"vacuum_step_hafnia_less_silica_eV": -1.326, "slab_gap_eV": 3.974, "highest_filled_state_shares": {"O": 0.91, "Si": 0.0, "Hf": 0.01, "Mg": 0.01, "Be": 0.07}, "lowest_empty_state_shares": {"O": 0.4, "Si": 0.0, "Hf": 0.6, "Mg": 0.0, "Be": 0.0}, "threshold_shift_V": -0.552, "largest_force_left_eV_per_angstrom": 0.075, "dopants": {"Be": {"effective_coordination_number": 3.25, "oxygen_bond_angstrom": 1.579, "share_of_its_oxygens_on_Si": 0.57, "share_of_its_oxygens_on_Hf": 0.29}, "Mg": {"effective_coordination_number": 4.14, "oxygen_bond_angstrom": 2.013, "share_of_its_oxygens_on_Si": 0.42, "share_of_its_oxygens_on_Hf": 0.67}}, "Si_O_Si_bridges": 40, "oxygens_on_one_Si": 17, "O_O_bonds": 0}, "structure_from_the_learned_potentials": {"cell_angstrom": [10.5, 10.5, 29.0], "elements": "O O O O O O Si O O O O Si O Si O O O O O O Si Si O O O Si O O Si Si O O Si O O O Si Si O O O Si O Si O Si O O O O O Si Si Si O O Si Si O Si O Si O Si O O O Si O O O Si O O O Hf O O O Hf Hf Hf O O O Hf Hf O O O O O O O O O O O Hf O O Hf O Hf O Hf O O Hf Hf O O Hf O O Hf Hf Hf O O O O O Hf Hf Hf O O O O O O Hf O O O Hf Hf O O Hf Hf O O O O Mg O Mg O Be O Mg O O Be O O Be Mg Mg O Mg O Be O Be Be", "tags": "100011010110110101000100011010111101001101001011100110001101101100100010121122221211212212122221111112212112212121122112222121111212211211122212111111111111111111111111", "positions_angstrom": [[10.413, 7.371, 10.882], [0.661, 9.747, 8.441], [6.392, 0.08, 6.176], [7.056, 6.276, 8.066], [6.809, 2.465, 12.164], [6.51, 4.352, 9.797], [3.548, 4.322, 8.688], [10.493, 8.299, 13.395], [1.014, 5.761, 5.818], [2.189, 8.838, 10.671], [4.457, 6.372, 16.824], [2.032, 4.522, 6.117], [6.043, 8.118, 13.097], [6.272, 9.567, 10.139], [0.21, 8.219, 6.323], [8.465, 2.212, 9.753], [8.786, 9.761, 7.166], [3.964, 5.386, 9.844], [6.623, 9.384, 8.59], [3.448, 2.837, 9.335], [7.683, 5.137, 8.996], [5.515, 7.615, 16.659], [4.848, 4.446, 7.718], [6.923, 8.059, 6.24], [3.56, 4.6, 5.465], [10.327, 6.135, 9.828], [4.821, 9.04, 10.643], [0.083, 6.417, 8.229], [1.623, 10.074, 9.756], [8.781, 2.547, 8.19], [6.071, 6.472, 11.136], [1.962, 4.461, 13.034], [3.549, 8.718, 11.623], [3.353, 9.891, 12.761], [0.452, 0.403, 6.062], [9.372, 10.033, 16.919], [10.4, 6.648, 6.619], [6.131, 1.59, 6.743], [0.143, 2.885, 12.02], [8.31, 7.012, 12.605], [1.228, 3.154, 5.668], [2.446, 2.253, 16.461], [7.602, 1.926, 7.302], [0.953, 1.858, 6.629], [0.8, 4.948, 10.461], [5.069, 4.354, 6.112], [8.767, 5.71, 10.025], [7.4, 8.715, 10.914], [6.842, 6.624, 16.733], [2.431, 1.623, 7.238], [10.278, 2.245, 7.683], [10.468, 1.249, 11.966], [7.637, 1.615, 11.042], [3.51, 1.493, 8.43], [5.62, 2.829, 5.791], [5.017, 1.381, 7.897], [6.978, 7.548, 11.942], [5.374, 5.116, 10.666], [8.871, 6.285, 6.133], [0.663, 4.432, 12.032], [0.802, 0.632, 10.691], [7.275, 6.494, 6.474], [7.889, 4.295, 16.17], [9.912, 7.137, 12.452], [2.263, 4.556, 7.729], [8.531, 4.134, 8.058], [6.482, 0.627, 10.482], [10.399, 9.663, 6.995], [6.222, 5.468, 5.719], [3.064, 0.186, 9.24], [3.571, 7.352, 12.514], [7.186, 9.444, 7.055], [7.832, 9.318, 14.71], [4.064, 10.243, 23.523], [3.992, 6.728, 19.722], [9.392, 7.886, 19.392], [9.3, 2.596, 21.521], [7.56, 7.803, 23.477], [7.566, 10.246, 23.526], [5.811, 3.844, 23.105], [5.784, 2.676, 19.285], [7.563, 1.185, 22.0], [4.207, 1.968, 13.106], [7.601, 1.39, 19.837], [4.061, 2.55, 23.472], [1.013, 10.189, 17.345], [4.066, 6.43, 21.999], [9.313, 0.066, 21.712], [2.021, 6.234, 17.981], [4.06, 4.993, 23.531], [2.735, 9.088, 17.896], [2.306, 2.59, 21.52], [0.566, 4.99, 23.535], [9.308, 7.844, 21.52], [5.815, 0.067, 21.708], [0.401, 4.386, 15.473], [8.741, 1.589, 14.891], [5.477, 4.137, 17.68], [2.521, 2.381, 19.454], [7.608, 6.622, 19.709], [2.504, 3.508, 17.683], [5.816, 9.095, 23.098], [5.809, 2.593, 21.517], [5.886, 4.752, 15.737], [7.561, 4.995, 23.535], [9.218, 2.761, 19.436], [9.801, 4.172, 18.067], [0.556, 2.548, 23.476], [9.31, 3.845, 23.11], [7.979, 5.414, 17.994], [5.815, 5.314, 21.715], [4.151, 1.292, 19.892], [7.563, 6.433, 22.005], [4.034, 3.813, 19.751], [5.192, 8.337, 15.258], [2.317, 9.092, 23.098], [0.567, 6.427, 22.003], [7.684, 0.204, 18.033], [8.849, 1.844, 17.705], [2.322, 7.839, 21.513], [7.556, 2.552, 23.478], [4.07, 7.801, 23.471], [9.314, 5.318, 21.723], [2.164, 7.759, 19.285], [4.063, 1.181, 21.998], [9.531, 10.107, 14.831], [0.499, 6.708, 19.986], [7.843, 9.231, 19.321], [0.547, 1.811, 19.811], [0.572, 7.798, 23.47], [5.911, 1.153, 17.854], [2.315, 5.312, 21.713], [9.314, 9.096, 23.103], [1.011, 9.516, 15.526], [5.597, 8.784, 17.799], [0.564, 10.239, 23.528], [9.554, 2.975, 16.097], [3.736, 5.207, 18.299], [2.468, 1.09, 17.881], [2.311, 0.064, 21.709], [0.562, 1.18, 22.002], [2.312, 3.844, 23.105], [0.826, 1.79, 16.292], [5.816, 7.842, 21.513], [0.394, 0.508, 13.331], [2.812, 3.346, 15.19], [4.241, 10.486, 17.402], [8.862, 0.917, 11.86], [1.609, 9.463, 13.635], [4.859, 4.232, 11.898], [6.339, 9.248, 14.244], [9.466, 6.741, 17.734], [6.894, 1.674, 14.09], [5.636, 3.012, 14.927], [5.022, 5.828, 14.267], [4.987, 7.367, 13.951], [7.498, 3.916, 19.368], [10.258, 5.558, 12.762], [4.446, 0.444, 13.239], [3.654, 5.419, 12.906], [6.165, 8.07, 19.577], [5.769, 0.128, 13.882], [0.46, 5.517, 17.144], [3.659, 1.276, 15.842], [1.638, 4.095, 14.558], [0.455, 9.123, 19.026], [5.242, 2.813, 12.352], [4.142, 2.357, 14.672]]}, "structure_after_r2SCAN": {"cell_angstrom": [10.5, 10.5, 29.0], "elements": "O O O O O O Si O O O O Si O Si O O O O O O Si Si O O O Si O O Si Si O O Si O O O Si Si O O O Si O Si O Si O O O O O Si Si Si O O Si Si O Si O Si O Si O O O Si O O O Si O O O Hf O O O Hf Hf Hf O O O Hf Hf O O O O O O O O O O O Hf O O Hf O Hf O Hf O O Hf Hf O O Hf O O Hf Hf Hf O O O O O Hf Hf Hf O O O O O O Hf O O O Hf Hf O O Hf Hf O O O O Mg O Mg O Be O Mg O O Be O O Be Mg Mg O Mg O Be O Be Be", "tags": "100011010110110101000100011010111101001101001011100110001101101100100010121122221211212212122221111112212112212121122112222121111212211211122212111111111111111111111111", "positions_angstrom": [[10.443, 7.351, 10.869], [0.661, 9.747, 8.441], [6.392, 0.08, 6.176], [7.056, 6.276, 8.066], [6.908, 2.513, 12.13], [6.513, 4.332, 9.773], [3.548, 4.322, 8.688], [10.542, 8.266, 13.383], [1.014, 5.761, 5.818], [2.218, 8.847, 10.679], [4.668, 6.406, 16.714], [2.032, 4.522, 6.117], [6.122, 8.186, 13.01], [6.331, 9.559, 10.141], [0.21, 8.219, 6.323], [8.513, 2.193, 9.749], [8.786, 9.761, 7.166], [3.976, 5.39, 9.841], [6.623, 9.384, 8.59], [3.448, 2.837, 9.335], [7.683, 5.137, 8.996], [5.712, 7.657, 16.543], [4.848, 4.446, 7.718], [6.923, 8.059, 6.24], [3.56, 4.6, 5.465], [10.329, 6.118, 9.814], [4.872, 9.024, 10.596], [0.083, 6.417, 8.229], [1.634, 10.065, 9.743], [8.781, 2.547, 8.19], [6.122, 6.481, 11.084], [2.047, 4.481, 12.923], [3.611, 8.745, 11.59], [3.452, 9.927, 12.713], [0.452, 0.403, 6.062], [9.574, 10.045, 16.84], [10.4, 6.648, 6.619], [6.131, 1.59, 6.743], [0.192, 2.872, 12.02], [8.352, 6.981, 12.596], [1.228, 3.154, 5.668], [2.629, 2.294, 16.336], [7.602, 1.926, 7.302], [0.953, 1.858, 6.629], [0.806, 4.917, 10.408], [5.069, 4.354, 6.112], [8.769, 5.703, 10.029], [7.491, 8.693, 10.856], [7.049, 6.678, 16.592], [2.431, 1.623, 7.238], [10.278, 2.245, 7.683], [10.52, 1.237, 11.943], [7.697, 1.607, 11.039], [3.51, 1.493, 8.43], [5.62, 2.829, 5.791], [5.017, 1.381, 7.897], [7.049, 7.542, 11.891], [5.403, 5.126, 10.639], [8.871, 6.285, 6.133], [0.713, 4.416, 11.98], [0.813, 0.642, 10.646], [7.275, 6.494, 6.474], [8.074, 4.322, 16.02], [9.955, 7.106, 12.438], [2.263, 4.556, 7.729], [8.531, 4.134, 8.058], [6.535, 0.609, 10.516], [10.399, 9.663, 6.995], [6.222, 5.468, 5.719], [3.064, 0.186, 9.24], [3.627, 7.395, 12.51], [7.186, 9.444, 7.055], [7.908, 9.36, 14.711], [4.295, 10.276, 23.367], [4.211, 6.752, 19.579], [9.623, 7.918, 19.236], [9.531, 2.629, 21.365], [7.791, 7.836, 23.321], [7.797, 10.278, 23.369], [6.042, 3.877, 22.949], [6.004, 2.71, 19.125], [7.794, 1.218, 21.844], [4.296, 1.986, 13.004], [7.821, 1.412, 19.687], [4.293, 2.583, 23.316], [1.221, 10.228, 17.229], [4.297, 6.463, 21.843], [9.544, 0.099, 21.555], [2.24, 6.264, 17.835], [4.292, 5.026, 23.375], [2.948, 9.124, 17.752], [2.537, 2.623, 21.364], [0.797, 5.023, 23.379], [9.539, 7.877, 21.364], [6.046, 0.1, 21.552], [0.566, 4.406, 15.345], [8.9, 1.58, 14.804], [5.678, 4.16, 17.528], [2.747, 2.402, 19.306], [7.84, 6.646, 19.562], [2.706, 3.542, 17.55], [6.047, 9.128, 22.941], [6.04, 2.626, 21.361], [6.082, 4.793, 15.594], [7.792, 5.028, 23.379], [9.436, 2.787, 19.279], [10.001, 4.204, 17.921], [0.787, 2.581, 23.32], [9.541, 3.878, 22.954], [8.188, 5.452, 17.844], [6.046, 5.347, 21.559], [4.373, 1.314, 19.741], [7.794, 6.466, 21.849], [4.256, 3.838, 19.612], [5.299, 8.397, 15.175], [2.548, 9.125, 22.942], [0.798, 6.46, 21.847], [7.877, 0.22, 17.903], [9.043, 1.869, 17.564], [2.553, 7.872, 21.357], [7.787, 2.584, 23.322], [4.301, 7.834, 23.315], [9.546, 5.35, 21.567], [2.384, 7.789, 19.131], [4.294, 1.214, 21.842], [9.654, 10.064, 14.766], [0.721, 6.728, 19.83], [8.069, 9.257, 19.191], [0.766, 1.831, 19.652], [0.803, 7.831, 23.314], [6.119, 1.193, 17.696], [2.546, 5.345, 21.557], [9.545, 9.129, 22.947], [1.183, 9.512, 15.441], [5.816, 8.825, 17.68], [0.795, 10.272, 23.372], [9.721, 2.99, 15.965], [3.947, 5.237, 18.172], [2.685, 1.12, 17.743], [2.542, 0.097, 21.553], [0.793, 1.213, 21.846], [2.543, 3.876, 22.949], [1.013, 1.82, 16.172], [6.047, 7.875, 21.357], [0.49, 0.469, 13.273], [2.978, 3.397, 15.062], [4.45, 10.52, 17.232], [8.914, 0.898, 11.863], [1.711, 9.418, 13.554], [4.928, 4.268, 11.895], [6.438, 9.295, 14.177], [9.677, 6.775, 17.576], [7.051, 1.683, 14.031], [5.782, 3.076, 14.754], [5.169, 5.894, 14.175], [5.074, 7.428, 13.872], [7.71, 3.939, 19.203], [10.3, 5.524, 12.725], [4.551, 0.478, 13.169], [3.733, 5.459, 12.891], [6.405, 8.1, 19.436], [5.888, 0.173, 13.8], [0.669, 5.547, 17.006], [3.842, 1.33, 15.703], [1.778, 4.1, 14.44], [0.688, 9.151, 18.912], [5.358, 2.863, 12.344], [4.28, 2.411, 14.542]]}, "run_times": ["melt and quench of 2 cells with the learned potential PET-MAD, 64 runs (168 atoms): 2,767 to 6,503 s each on 4 vCPUs (AMD EPYC, Intel Xeon).", "r²SCAN relaxation, 128 runs (168 atoms): 121 to 727 s each on 16 vCPUs (AMD EPYC, Intel Xeon).", "HSE06 single point, 4 runs (168 atoms): 395 to 955 s each on 16 vCPUs (AMD EPYC, Intel Xeon)."]}